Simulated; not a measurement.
{"formula": "La4ScTe5", "space_group": "I4/mmm", "property": "relaxed structure and formation energy", "method": {"name": "r²SCAN+rVV10", "program": "dft"}, "notes": ["A learned potential took the relaxation's first steps, and DFT finished it. No distortion of lower symmetry was looked for, except any that an order of spins or orbitals brings, so the crystal may be unstable against one.", "The values with spin–orbit coupling rest on a further run, with no atom moved. All the others leave it out.", "The hull is built from a list of measured and predicted phases of these elements, in the same method. Most of those were relaxed by a learned potential and then loosely by DFT, which in a few left the potential's cell as it was.", "In our tests the cohesive energies of 22 transition metals missed by 0.4 eV per atom on average, and a compound carries its elements' errors in proportion.", "The states at the Fermi level are averaged over about 0.1 eV.", "A label such as La1 counts that element's sites, in the structure's order.", "The formation energy is relative to double hcp La, hcp Sc (ferromagnetic in r²SCAN+rVV10, unlike the real metal; the moments lower that metal by about 40 meV per Sc atom) and trigonal Te."], "caution": "Some of these results are doubtful; see the notes after them.", "structure": {"cell": {"a": 4.5, "c": 31.765}, "sites": [["La", "4e", 0, 0, 0.1937], ["La", "4e", 0, 0, 0.3989], ["Sc", "2a", 0, 0, 0], ["Te", "2b", 0, 0, 0.5], ["Te", "4e", 0, 0, 0.0916], ["Te", "4e", 0, 0, 0.2967]], "relaxed_in": "r²SCAN+rVV10", "before_relaxation": {"source": "a calculated one from the Alexandria database", "space_group": "I4/mmm", "cell": {"a": 4.516, "c": 31.862}, "sites": [["La", "4e", 0, 0, 0.1942], ["La", "4e", 0, 0, 0.3992], ["Sc", "2a", 0, 0, 0], ["Te", "2b", 0, 0, 0.5], ["Te", "4e", 0, 0, 0.0922], ["Te", "4e", 0, 0, 0.2972]]}}, "values": {"formation_energy_eV_per_atom": -1.687, "energy_above_hull_meV_per_atom": 59, "cohesive_energy_eV_per_atom": 5.05, "band_gap_eV": 0.0, "states_at_fermi_level_per_eV_per_atom": 0.71, "unenhanced_sommerfeld_coefficient_mJ_per_K2_per_mol_of_atoms": 1.66, "density_g_per_cm3": 6.39, "volume_Å3_per_atom": 32.17, "magnetic_order": "none", "formation_energy_with_spin_orbit_eV_per_atom": -1.68, "band_gap_with_spin_orbit_eV": 0.0, "states_at_fermi_level_with_spin_orbit_per_eV_per_atom": 0.7, "dimensions_of_bonding": 3, "is_polar": false, "nearest_neighbours_Å": {"Sc–Te": 2.91, "La–Te": 3.2}, "neighbours": {"La1": "6 Te (4 at 3.20, 1 at 3.24 and 1 at 3.27 Å) [LaTe₆ octahedron, angles 85 to 95°]", "La2": "6 Te (4 at 3.20, 1 at 3.21 and 1 at 3.25 Å) [LaTe₆ octahedron, angles 85 to 95°]", "Sc": "6 Te (2 at 2.91 and 4 at 3.18 Å) [ScTe₆ octahedron]", "Te1": "4 Sc at 3.18 Å and 2 La at 3.21 Å", "Te2": "1 Sc at 2.91 Å and 5 La (4 at 3.20 and 1 at 3.24 Å)", "Te3": "6 La (4 at 3.20, 1 at 3.25 and 1 at 3.27 Å)"}, "lowest_mixture_of_other_formulas": [{"formula": "LaTe", "space_group": "Fm-3m", "share_of_atoms": 0.8, "formation_energy_eV_per_atom": -1.842, "structure_is_from": "the Materials Project"}, {"formula": "ScTe", "space_group": "P6_3/mmc", "share_of_atoms": 0.2, "formation_energy_eV_per_atom": -1.363, "structure_is_from": "the Materials Project"}], "energy_above_that_mixture_meV_per_atom": 59}, "notes_on_the_results": {"notes": ["Through its 6 Te, La1 shares edges with 12 La, and corners with 5 La (La–Te–La 169 to 180°) and 1 Sc. Through its 6 Te, La2 shares edges with 8 La and 4 Sc, and corners with 6 La (La–Te–La 169 to 180°). Through its 6 Te, Sc shares edges with 8 La and 4 Sc, and corners with 2 La and 4 Sc (Sc–Te–Sc 180°).", "Another structure of this formula, one from Alexandria in space group R-3m, lies 30 meV per atom below the crystal. That structure has a formation energy of −1.717 eV per atom and 31.9 Å³ per atom, and is listed with 10 atoms in its primitive cell. On its own mesh of k-points, that structure's gap is zero in r²SCAN+rVV10.", "No lower state came from starting with parallel or opposed spins. The first, coarse run had moments, which died in the relaxation."], "on_the_method": {"known_error": "On compounds with a large volume per atom in our tests, it missed measured formation enthalpies by 0.06 eV per atom and volumes by 1.7% on average. Its competing phases and elements may have used any of our builds. Put on one zero, their energies agreed within 0.13 meV per atom in nine of ten, but about one magnetic run in fifty ended in another state."}}, "run_times": {"relaxation_and_ground_state": ["The learned potential PET-MAD, first guess at the structure, which DFT may not use (10 atoms): 10 s on 4 vCPUs (AMD EPYC).", "r²SCAN+rVV10 single point, 7 runs (10 atoms): from 11 s (25 k-points, spin-polarised) to 28 s (256 k-points) on 4 vCPUs (AMD EPYC), summing to 2.5 min.", "r²SCAN+rVV10 single point, 3 runs (20 atoms, spin-polarised, light settings): from 15 s (64 k-points) to 27 s (100 k-points) on 16 vCPUs (AMD EPYC), summing to 63 s.", "r²SCAN+rVV10 relaxation, 2 runs (10 atoms, 128 k-points, spin-polarised, 4 steps): 16 to 20 s each on 16 vCPUs (AMD EPYC).", "r²SCAN+rVV10 single point with band energies (10 atoms, 144 k-points, bands at 91 k-points): 13 s on 16 vCPUs (AMD EPYC).", "r²SCAN+rVV10 single point with density of states (10 atoms, 81 k-points, 648-point k-mesh for the density of states): 11 s on 16 vCPUs (AMD EPYC).", "r²SCAN+rVV10+SOC single point with density of states (10 atoms, 81 k-points, 648-point k-mesh for the density of states): 33 s on 16 vCPUs (AMD EPYC).", "Together these used 52 vCPU-minutes."]}}